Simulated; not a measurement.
{"film": "amorphous In–Ga–Zn oxide (In:Ga:Zn = 2:3:1)", "defect": "one added H", "method": "Plane-wave PAW DFT in VASP 6.6.1, with the potentials In_d, Ga_d_GW, Zn, O and H, at 450 eV, in a periodic amorphous cell of about 72 metal atoms, made self-consistent at the one k-point (¼, ¼, ¼). Each run begins with a rough one in PBEsol, which in a charged cell gives a BRMIX warning, as it starts from neutral atoms. Every run is a single point at a structure that r²SCAN relaxed in our DFT code, in a cell that a learned potential had quenched. A defect's structure is a minimum from a search about one site. It needn't be the lowest there, nor its charge the stable one. The cell has one defect for about 100 O, and a uniform background cancels any charge. Its O are matched to the perfect film's by the least movement, which also names any vacant site, and a distance from the defect is from the nearest of that site and its H. The O K edge is the absorption of X-rays by one O's 1s electron, in the dipole approximation, as the mean of three polarisations. The cell is made self-consistent, without spin, with a whole 1s electron or half of one taken from that O and from the cell, in the meta-GGA r²SCAN or LAK. With that density held, the empty levels are found at four special k-points. A line's energy is its level, plus the cost in total energy of the whole hole in the same functional, plus one constant for each method, which puts crystalline ZnO's highest peak at 537.6 eV, the median of seven published spectra, which span 1.1 eV. Lines are Gaussians, 1 eV wide at half height, and there are no vibrations or excitations of a second electron. Everything is for 528 to 548 eV. The edge is where the cross-section first reaches 0.25 Mb, the mean energy is weighted by it, and a peak is a maximum that stands out by 3% of the highest. An initial-state shift is the depth of r²SCAN's 1s level with no hole, less the mean in the perfect cell. For that, the levels of the half of the atoms that lie furthest from the defect are aligned with the perfect cell's. The O is the hydroxyl's, or at a vacancy the one within 4 Å whose level the vacancy changes most, up or down. It's compared with the O at the same site of the perfect film. A film's spectrum would be the mean over all its O. The initial-state shifts aren't corrected for the charged defect's periodic images or background. In, Ga and Zn count as bonded to O within 2.65, 2.35 and 2.5 Å, and to H within 2.45, 2.2 and 2.25, and H to O within 1.3.", "film's_making": "The film is modelled by 8 cubic, periodic and stoichiometric cells of 174 atoms, with no surface and no hydrogen of their own. A learned potential cooled each from a melt, at 10 K/ps from 1,900 to 700 K, at no pressure. r²SCAN relaxed the cells to zero pressure, though a cube keeps a shear stress of about 1 GPa, and aged them: it put a vacancy (neutral, and +2) or a proton at each O, or a hydride beside each metal atom, relaxed, undid that and relaxed again, and kept any form that was over 0.04 eV lower with no O–O or metal–metal bond. A wider search can still find lower ones. A sputtered or ALD film isn't made so, and its structure may differ.", "known_errors": "At three sites in r²SCAN with a whole hole, a 3×3×3 mesh in place of the four k-points changed the cross-section by 1% on average, and moved the edge and peaks by at most 0.1 eV, though a faint peak can come or go. No larger cell was tried, and no second code has repeated a spectrum.", "lab_check": "Six measured peaks of crystalline β-Ga₂O₃, In₂O₃ and Mg(OH)₂ were compared with our nearest ones. On the scale that we had fixed beforehand, from the highest peaks of ZnO and MgO, r²SCAN's with a whole hole were 1.0 eV off on average, or 30% of the peaks' spacing, which misses our bar of 15%. That matched different peaks of MgO, so after seeing the spectra we set the scale here on ZnO alone. On it the miss is 0.5 eV (15%) with a whole hole in either functional, which is no fresh test. Half a hole does as well on the oxides, but gives no separate first peak in the hydroxide. The heights weren't checked, and we found no measured spectrum of a film like these or of a defect.", "series": "O K edges: added H atoms in amorphous In–Ga–Zn oxide (In:Ga:Zn = 2:3:1)", "cell": {"name": "cell 6, site 103", "atoms_with_no_defect": "In24 Ga36 Zn12 O102", "side_Å": 13.13, "film's_density_g/cm³": 5.81}, "charge": "+1", "hydrogen_is": "a hydroxyl", "atoms_within_4_Å_of_the_defect_or_described_below,_by_their_numbers_in_this_cell,_xyz_in_Å": "H 174: 0.00 0.00 0.00; O 139: -0.88 0.42 0.04; O 75: 1.80 -0.52 0.75; O 92: 1.06 0.80 -1.88; Ga 24: -1.53 -0.24 1.71; Ga 48: 2.45 0.04 -0.89; In 9: -0.12 2.44 -0.93; O 159: 0.03 -0.58 2.73; O 103: -1.80 -2.09 0.69; O 172: 1.28 2.57 0.63; In 13: 1.72 0.89 2.27; Ga 59: 0.09 -0.39 -2.96; In 8: 0.98 -2.28 1.88; In 1: -2.54 -1.60 -1.17; O 101: 0.65 -2.06 -2.40; O 80: -1.76 -0.46 -2.74; O 161: -1.74 1.46 2.49; O 98: -3.60 0.09 -0.37; O 122: -1.88 2.46 -2.00; O 77: 3.20 -1.52 -1.44; Ga 55: -3.30 1.70 -1.14; O 97: -1.03 3.71 0.91", "O": "atom 139", "is": "a hydroxyl's O", "neighbours_(and_how_many_O_each_metal_has)": "Ga at 1.91 Å (5 O), In at 2.37 Å (6 O); H at 0.974 Å", "from_the_defect_Å": 0.97, "in_the_perfect_film": "Ga at 1.85 Å (5 O), Ga at 2.08 Å (5 O), In at 2.22 Å (6 O)", "moved_from_there_Å": 0.67, "initial-state_shift_in_r²SCAN_eV": 0.52, "of_which_the_change_from_the_perfect_film_eV": 1.01, "absorption_in_the_perfect_film": {"cross-section_in_Mb_at_every_0.5_eV_from_528_eV": {"r²SCAN, whole hole": "0.00 0.00 0.00 0.00 0.01 0.03 0.09 0.24 0.49 0.70 0.75 0.72 0.68 0.77 0.79 0.77 0.76 0.72 0.70 0.70 0.75 0.77 0.77 0.71 0.66 0.65 0.59 0.47 0.38 0.33 0.32 0.31 0.31 0.31 0.31 0.33 0.33 0.33 0.36 0.39 0.41", "r²SCAN, half a hole": "0.00 0.00 0.00 0.00 0.02 0.05 0.13 0.26 0.41 0.59 0.79 0.79 0.74 0.76 0.79 0.82 0.82 0.88 0.85 0.81 0.87 0.97 0.96 0.87 0.84 0.85 0.79 0.63 0.51 0.43 0.40 0.40 0.40 0.38 0.38 0.37 0.36 0.37 0.41 0.45 0.47", "LAK, whole hole": "0.00 0.00 0.00 0.00 0.01 0.04 0.11 0.26 0.50 0.68 0.73 0.71 0.67 0.76 0.75 0.74 0.73 0.71 0.69 0.67 0.72 0.76 0.74 0.68 0.62 0.61 0.57 0.49 0.39 0.33 0.31 0.30 0.31 0.31 0.32 0.33 0.32 0.33 0.35 0.38 0.40"}, "peaks_in_eV_(and_Mb)": {"r²SCAN, whole hole": "533.0 (0.75), 534.8 (0.80), 538.8 (0.78)", "r²SCAN, half a hole": "533.2 (0.82), 536.6 (0.89), 538.7 (0.99)", "LAK, whole hole": "533.1 (0.73), 534.7 (0.77), 538.6 (0.76)"}, "edge_eV": {"r²SCAN, whole hole": 531.51, "r²SCAN, half a hole": 531.48, "LAK, whole hole": 531.47}, "mean_energy_eV": {"r²SCAN, whole hole": 538.45, "r²SCAN, half a hole": 538.73, "LAK, whole hole": 538.44}}, "absorption_with_the_defect": {"cross-section_in_Mb_at_every_0.5_eV_from_528_eV": {"r²SCAN, whole hole": "0.00 0.00 0.00 0.00 0.00 0.00 0.00 0.00 0.01 0.05 0.17 0.38 0.63 0.75 0.79 0.93 1.21 1.16 0.92 0.96 0.98 0.95 0.90 0.83 0.74 0.75 0.77 0.70 0.61 0.55 0.46 0.36 0.32 0.29 0.27 0.29 0.30 0.29 0.32 0.35 0.36", "r²SCAN, half a hole": "0.00 0.00 0.00 0.00 0.00 0.00 0.00 0.01 0.03 0.08 0.19 0.33 0.48 0.63 0.65 0.56 0.58 0.72 0.86 0.93 0.99 1.17 1.25 1.11 1.04 1.09 1.07 0.96 0.89 0.84 0.68 0.53 0.42 0.36 0.36 0.38 0.36 0.38 0.40 0.40 0.38", "LAK, whole hole": "0.00 0.00 0.00 0.00 0.00 0.00 0.00 0.00 0.01 0.05 0.14 0.33 0.58 0.75 0.85 1.01 1.22 1.12 0.85 0.88 0.95 0.94 0.89 0.83 0.76 0.71 0.71 0.69 0.60 0.55 0.50 0.41 0.33 0.29 0.27 0.27 0.29 0.29 0.31 0.34 0.35"}, "peaks_in_eV_(and_Mb)": {"r²SCAN, whole hole": "536.2 (1.25), 537.8 (0.99), 540.9 (0.77)", "r²SCAN, half a hole": "534.8 (0.67), 538.9 (1.25), 540.7 (1.09)", "LAK, whole hole": "536.1 (1.23), 538.1 (0.95)"}, "edge_eV": {"r²SCAN, whole hole": 533.22, "r²SCAN, half a hole": 533.22, "LAK, whole hole": 533.31}, "mean_energy_eV": {"r²SCAN, whole hole": 539.17, "r²SCAN, half a hole": 539.92, "LAK, whole hole": 539.2}}, "change_from_the_perfect_film_eV": {"edge": {"r²SCAN, whole hole": 1.7, "r²SCAN, half a hole": 1.73, "LAK, whole hole": 1.84}, "mean energy": {"r²SCAN, whole hole": 0.72, "r²SCAN, half a hole": 1.18, "LAK, whole hole": 0.76}}, "run_times": ["r²SCAN ground state, with core levels and field gradients, in VASP, 2 runs (174 to 175 atoms): 623 to 650 s each on 16 vCPUs (AMD EPYC, Intel Xeon).", "r²SCAN single point with a core hole, and its absorption at that density, in VASP, 2 runs (174 to 175 atoms): 1,934 to 2,709 s each on 16 vCPUs (AMD EPYC).", "r²SCAN single point with half a core hole, and its absorption at that density, in VASP, 2 runs (174 to 175 atoms): 2,089 to 2,968 s each on 16 vCPUs (AMD EPYC).", "LAK single point with a core hole, and its absorption at that density, in VASP, 2 runs (174 to 175 atoms): 2,515 to 3,398 s each on 16 vCPUs (AMD EPYC, Intel Xeon).", "LAK ground state, with core levels and field gradients, in VASP, 2 runs (174 to 175 atoms): 880 to 1,149 s each on 16 vCPUs (AMD EPYC, Intel Xeon)."]}